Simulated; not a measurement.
{"formula": "La3PdAg2In3", "space_group": "P-62m", "property": "plasma frequency and Fermi velocity", "method": {"name": "r²SCAN", "program": "The DFT code and BoltzTraP2 26.3.1", "known_error": "In our tests on 28 metals, its plasma frequencies missed the measured ones by 13% in the median and were mostly too high, most of all in the magnets Fe and FeSn, at 1.7 and 2.6 times the measured."}, "notes": ["BoltzTraP2 interpolated the bands from 209 irreducible k-points. The sums over the Fermi surface are at 300 K, without spin–orbit coupling. The plasma frequency is Drude's, unscreened. All electrons are taken to have one mean free path λ, which isn't calculated. Correlations that make electrons heavier are left out."], "values": {"plasma_frequency_eV": 2.93, "rms_fermi_velocity_1e5_m_per_s": 3.62, "resistivity_times_mean_free_path_1e-16_ohm_m2": 21.7, "lowest_plasma_frequency_eV": 2.52, "highest_plasma_frequency_eV": 3.62, "resistivity_times_mean_free_path_along_best_axis_1e-16_ohm_m2": 13.8, "resistivity_times_mean_free_path_along_worst_axis_1e-16_ohm_m2": 30.3}, "structure": {"cell": {"a": 7.732, "c": 4.404}, "sites": [["La", "3f", 0.4072, 0, 0], ["Pd", "1a", 0, 0, 0], ["Ag", "2d", "1/3", "2/3", 0.5], ["In", "3g", 0.7619, 0, 0.5]], "relaxed_in": "r²SCAN", "starting_structure": "a calculated one from the Open Quantum Materials Database"}, "ground_state": {"method": "r²SCAN", "program": "dft", "energy_above_hull_meV_per_atom": 29, "magnetic_order": "none"}, "notes_on_the_results": {"notes": ["The plasma frequency is 2.52 eV in the ab plane and 3.62 along c, with a root mean square of 2.93. On their own k-mesh, these sums have 0.64 states per eV and atom at the Fermi level.", "The resistivity times λ is 30.3 × 10⁻¹⁶ Ω m² in the ab plane and 13.8 along c, with a harmonic mean of 21.7."]}, "run_times": {"this_property": ["r²SCAN single point with band energies (9 atoms, 225 k-points, bands at 42 k-points): 29 s on 4 vCPUs (AMD EPYC).", "r²SCAN single point with band energies, 4 runs (9 atoms, 225 k-points): from 13 s (bands at 96 k-points) to 32 s (bands at 320 k-points) on 16 vCPUs, summing to 90 s.", "BoltzTraP2, band interpolation and Boltzmann transport, 3 runs (9 atoms, 7 bands): from 3 s (42 irreducible k-points) to 4 s (209 irreducible k-points) on 4 vCPUs (Intel Xeon), summing to 11 s.", "Together these used 27 vCPU-minutes."]}}